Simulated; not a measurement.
{"layers_of": "Cp", "formula": "C5H5", "series": "Only the coverage changes.", "abbreviations": {"Cp": "cyclopentadienyl, C5H5"}, "face": "Mo₅Si₃(110)", "about": "Part of a network of reactions for the thermal atomic layer deposition of Mo5Si3 on itself. The slab was cut from the crystal at rev-vdW-DF2's lattice (a = 9.661, c = 4.905 Å), and is 6.8 Å thick, with its lowest 39% of atoms held and Si outermost. In rev-vdW-DF2 it had the lowest surface energy of 18 endings of 3 low-index faces that aren't polar, each in its smallest cell, at chemical potentials midway between those of the film's equilibria with its two neighbouring solids. In rev-vdW-DF2's tests of this slab with Cl, CO and an adatom, a finer k-mesh than the energies' moved an energy of adsorption by up to 0.01 eV (0.7%), a wider cell (where the site was the same) by 0.010 eV (0.5%), and more held layers by 0.11 eV (5.8%), where the percentages are of those energies' mean size.", "method": "Plane-wave PAW DFT in our DFT code. rev-vdW-DF2 made the structures and vibrations, from starts that learned potentials proposed, and r²SCAN+rVV10, optB88-vdW and RPBE are single points on those structures. optB88-vdW is close kin to rev-vdW-DF2, so their agreement shows little. RPBE has no dispersion, so it binds large fragments too weakly, to the slab and to each other. A star marks what is adsorbed. Energies are electronic, with no zero-point energy unless they say so. PET-MAD ran with D3 dispersion. The slab is Mo50Si40, with its lowest 35 atoms held, in a cell of 1.68 nm² by 25 Å, with a dipole correction. Its k-mesh is 2×2 shifted for structures and 3×3 shifted for energies, which are extrapolated from a Gaussian smearing of 0.2 eV. Each energy had a search for lower electronic states. rev-vdW-DF2's also tested for a magnet, and the other methods have spin only where it found one. Each layer is the lowest that was found with every copy whole and touching the slab, and with no atom of the slab over about 1.8 Å from its site. It has to repeat with the cell, so an order that doesn't fit is missed. Copies may not come within bonding distance, of about 1.25 single bonds, except by metal, Si or B atoms, or as bare P. Nothing here tests a layer against breaking up, or against a compound of the film. The cell holds only a few copies, and some counts can't pack evenly in it. So where the binding jumps, and by how much, depends on the cell as well as on the ligand. ", "known_errors": ["Against 9 binding energies of H, O and small molecules on Ru, Rh and Ir, derived from measurements, the mean absolute error was 0.33 eV (29% of the mean size) in rev-vdW-DF2, 0.49 (43%) in r²SCAN+rVV10, 0.33 (29%) in optB88-vdW and 0.29 (25%) in RPBE. In rev-vdW-DF2, all of them were too strong. RPBE's error is mostly that of NH₃ and two alkanes, which it binds too weakly or not at all. In rev-vdW-DF2, 7 differences between them of over 0.2 eV (0.61 on average) were 25% off, and 100% had the right sign. So rev-vdW-DF2 missed our pass mark (0.2 eV and 25%, with differences under 50% off and 85% right in sign). Trends between faces are barely tested. No measured case had a halogen, a precursor or a large ligand, or was on Mo or a compound.", "Against the 7 densest layers seen in vacuum on Ru and Rh, the mean absolute error was 0.10 of a layer (17% of the mean size) in rev-vdW-DF2, 0.14 (23%) in r²SCAN+rVV10, 0.10 (17%) in optB88-vdW and 0.08 (14%) in RPBE. Ours end where one more molecule binds by under 30 kT, partly at assumed temperatures, and Cl's and Br's were 56% and 31% too dense in rev-vdW-DF2, though slow sticking may limit the measured ones. Against 2 measured falls of binding with coverage on Ru, the mean absolute error was 0.18 eV (41% of the mean size) in rev-vdW-DF2, 0.15 (34%) in r²SCAN+rVV10, 0.18 (40%) in optB88-vdW and 0.07 (16%) in RPBE. So rev-vdW-DF2 met our pass mark (20% in the layers, and 0.2 eV and 50% in the falls). No measured case was of a large ligand, or on Mo or a compound.", "For 42 random fragments and faces, a search twice as long from another seed differed by 0.010 eV a copy on average over 216 counts (4% of their mean change with coverage), and 0.24 at worst, where no atom of the slab had moved by over 0.8 Å. Where one had, it was 0.037 eV a copy on average over 69 counts (11% of their mean change with coverage), and 0.23 at worst.", "In 54 random cases with no spin in the narrower cells, VASP's r²SCAN+rVV10 gave the changes in a copy's mean energy with coverage within 0.011 eV of this program's on average (2.4% of their mean size), and 0.05 eV at worst."], "search": "At each count the learned potential PET-MAD began 64 to 96 relaxations, of ordered and random arrangements and of changes to the lowest. Another learned potential also ranked the lowest, with short anneals. DFT relaxed up to 5 of each count, and a lower one may exist.", "reaction": "5 CH4(g) → (Cp)* + 7.5 H2(g)", "how_to_read": "A further copy's energy is the mean for those added since the row before. Structures have z from the clean slab's highest atom, and leave out H. Distances between copies leave out H.", "clean_face_in_rev-vdW-DF2": {"sides_Å": [[14.04, 0.0], [-6.65, 11.94]], "repeats_of_its_smallest_cell": 5, "work_function_eV": 4.94, "highest_atoms_Å": "Mo 1.46 7.45 -2.03; Mo 6.93 2.67 -2.03; Mo -2.82 5.06 -2.03; Mo 2.65 0.29 -2.03; Mo 5.75 9.84 -2.03; Mo 3.78 3.29 -2.03; Mo 2.60 10.46 -2.03; Mo -0.50 0.91 -2.03; Mo -1.69 8.07 -2.03; Mo 8.06 5.68 -2.03; Si 2.62 5.37 -0.92; Si 8.09 0.60 -0.92; Si -1.66 2.98 -0.92; Si -2.84 10.14 -0.92; Si 6.91 7.76 -0.92; Mo 5.42 5.38 -1.03; Mo 10.89 0.60 -1.03; Mo 1.14 2.99 -1.03; Mo -0.04 10.15 -1.03; Mo -4.33 7.76 -1.03; Mo 4.10 7.75 -1.03; Mo 9.57 2.98 -1.03; Mo -0.18 5.37 -1.03; Mo 5.29 0.59 -1.03; Mo -5.65 10.14 -1.03; Si 2.03 8.95 0.00; Si 7.50 4.18 0.00; Si -2.25 6.56 0.00; Si 3.21 1.79 0.00; Si 6.32 11.34 0.00; Si -0.11 7.76 0.00; Si 5.36 2.98 0.00; Si 9.64 5.37 0.00; Si 1.07 0.60 0.00; Si 4.17 10.15 0.00"}, "layers": [{"copies": 1, "per_nm²": 0.6, "each_further_copy_eV": {"rev-vdW-DF2": 5.18, "r²SCAN+rVV10": 5.9, "optB88-vdW": 5.17, "RPBE": 6.71, "range": "1.54 eV, 27% of their mean size (0.73 eV without RPBE)", "signs": "agree"}, "in_rev-vdW-DF2": {"copies_by_their_bonds": {"C to 1 Mo; C to 1 Si (×2)": 1}, "bonds_to_the_slab_Å": {"C–Mo": "2.39", "C–Si": "1.91 to 1.96"}, "mean_bader_charge_e": -1.35, "work_function_eV": 4.7, "largest_move_of_a_slab_atom_Å": 0.15, "structure_Å": "C 7.82 2.94 2.45; C 8.94 2.25 2.09; C 9.88 3.12 1.39; C 9.43 4.55 1.71; C 7.91 4.32 1.91"}}, {"copies": 2, "per_nm²": 1.2, "each_further_copy_eV": {"rev-vdW-DF2": 5.17, "r²SCAN+rVV10": 5.88, "optB88-vdW": 5.15, "RPBE": 6.77, "range": "1.62 eV, 28% of their mean size (0.73 eV without RPBE)", "signs": "agree"}, "mean_of_all_copies_eV": {"rev-vdW-DF2": 5.17, "r²SCAN+rVV10": 5.89, "optB88-vdW": 5.16, "RPBE": 6.74}, "in_rev-vdW-DF2": {"copies_by_their_bonds": {"C to 1 Mo; C to 1 Si (×2)": 2}, "bonds_to_the_slab_Å": {"C–Mo": "2.40", "C–Si": "1.91 to 1.96"}, "to_the_nearest_other_copy_Å": "3.75", "mean_bader_charge_e": -1.37, "work_function_eV": 4.54, "largest_move_of_a_slab_atom_Å": 0.13, "structure_Å": "C 7.85 2.92 2.47; C 8.98 2.25 2.11; C 9.90 3.13 1.39; C 9.42 4.56 1.72; C 7.91 4.30 1.91; C 1.68 10.22 2.46; C 0.55 10.88 2.10; C -0.37 10.00 1.39; C 0.11 8.57 1.72; C 1.62 8.83 1.91"}}, {"copies": 3, "per_nm²": 1.8, "each_further_copy_eV": {"rev-vdW-DF2": 5.19, "r²SCAN+rVV10": 5.92, "optB88-vdW": 5.17, "RPBE": 6.73, "range": "1.56 eV, 27% of their mean size (0.75 eV without RPBE)", "signs": "agree"}, "mean_of_all_copies_eV": {"rev-vdW-DF2": 5.18, "r²SCAN+rVV10": 5.9, "optB88-vdW": 5.16, "RPBE": 6.74}, "in_rev-vdW-DF2": {"copies_by_their_bonds": {"C to 1 Mo; C to 1 Si (×2)": 3}, "bonds_to_the_slab_Å": {"C–Mo": "2.39 to 2.41", "C–Si": "1.91 to 1.96"}, "to_the_nearest_other_copy_Å": "4.37 to 4.39", "mean_bader_charge_e": -1.38, "work_function_eV": 4.39, "largest_move_of_a_slab_atom_Å": 0.14, "structure_Å": "C 6.64 10.12 2.47; C 7.75 9.41 2.12; C 8.70 10.26 1.40; C 8.27 11.70 1.71; C 6.75 11.49 1.92; C -1.01 8.70 2.46; C -1.02 10.02 2.10; C 0.20 10.38 1.39; C 1.19 9.24 1.71; C 0.22 8.07 1.92; C 7.82 2.92 2.46; C 8.94 2.24 2.10; C 9.88 3.11 1.38; C 9.41 4.54 1.72; C 7.90 4.30 1.91"}}, {"copies": 4, "per_nm²": 2.4, "each_further_copy_eV": {"rev-vdW-DF2": 5.36, "r²SCAN+rVV10": 6.11, "optB88-vdW": 5.3, "RPBE": 7.08, "range": "1.78 eV, 30% of their mean size (0.81 eV without RPBE)", "signs": "agree"}, "mean_of_all_copies_eV": {"rev-vdW-DF2": 5.22, "r²SCAN+rVV10": 5.95, "optB88-vdW": 5.2, "RPBE": 6.83}, "in_rev-vdW-DF2": {"copies_by_their_bonds": {"C to 1 Mo; C to 1 Si (×2)": 3, "C to 2 Mo; H to 1 Mo": 1}, "bonds_to_the_slab_Å": {"C–Mo": "2.30 to 2.47", "C–Si": "1.92 to 1.96", "H–Mo": "2.00"}, "to_the_nearest_other_copy_Å": "3.36 to 4.11", "mean_bader_charge_e": -1.16, "work_function_eV": 4.36, "largest_move_of_a_slab_atom_Å": 0.15, "structure_Å": "C 5.62 7.58 1.88; C 4.75 6.69 1.08; C 3.51 6.62 1.88; C 3.64 7.41 2.99; C 4.94 8.01 2.99; C -1.05 8.75 2.44; C -1.06 10.06 2.08; C 0.17 10.42 1.38; C 1.17 9.29 1.71; C 0.19 8.11 1.92; C 0.18 1.46 2.47; C 0.16 2.77 2.11; C 1.38 3.14 1.39; C 2.38 2.01 1.72; C 1.40 0.83 1.91; C 7.86 2.89 2.47; C 8.98 2.21 2.11; C 9.92 3.08 1.39; C 9.45 4.51 1.73; C 7.94 4.27 1.92"}}, {"copies": 5, "per_nm²": 3.0, "each_further_copy_eV": {"rev-vdW-DF2": 5.76, "r²SCAN+rVV10": 6.48, "optB88-vdW": 5.69, "RPBE": 7.71, "range": "2.02 eV, 32% of their mean size (0.79 eV without RPBE)", "signs": "agree"}, "mean_of_all_copies_eV": {"rev-vdW-DF2": 5.33, "r²SCAN+rVV10": 6.06, "optB88-vdW": 5.3, "RPBE": 7.0}, "in_rev-vdW-DF2": {"copies_by_their_bonds": {"C to 1 Mo; C to 1 Si (×2)": 3, "C to 2 Mo; H to 1 Mo": 2}, "bonds_to_the_slab_Å": {"C–Mo": "2.34 to 2.44", "C–Si": "1.91 to 1.97", "H–Mo": "1.98 to 2.01"}, "to_the_nearest_other_copy_Å": "3.36 to 3.64", "mean_bader_charge_e": -1.03, "work_function_eV": 4.36, "largest_move_of_a_slab_atom_Å": 0.16, "structure_Å": "C -5.92 8.33 1.97; C -4.95 8.99 1.07; C -4.42 10.11 1.89; C -5.05 10.11 3.11; C -5.96 9.00 3.16; C 0.54 11.88 1.83; C -0.59 11.32 1.07; C -1.01 10.15 1.87; C -0.17 10.02 2.96; C 0.79 11.09 2.93; C -1.84 5.22 2.47; C -0.72 4.54 2.09; C 0.21 5.42 1.37; C -0.25 6.85 1.72; C -1.76 6.61 1.94; C 4.41 3.85 2.47; C 4.37 5.16 2.10; C 5.59 5.54 1.39; C 6.62 4.44 1.73; C 5.66 3.24 1.92; C 12.64 0.68 2.48; C 11.53 1.38 2.10; C 10.60 0.51 1.38; C 11.04 -0.93 1.72; C 12.54 -0.69 1.93"}}, {"copies": 6, "per_nm²": 3.6, "each_further_copy_eV": {"rev-vdW-DF2": 5.71, "r²SCAN+rVV10": 6.45, "optB88-vdW": 5.48, "RPBE": 7.22, "range": "1.74 eV, 28% of their mean size (0.97 eV without RPBE)", "signs": "agree"}, "mean_of_all_copies_eV": {"rev-vdW-DF2": 5.39, "r²SCAN+rVV10": 6.12, "optB88-vdW": 5.33, "RPBE": 7.04}, "in_rev-vdW-DF2": {"copies_by_their_bonds": {"C to 2 Mo; H to 1 Mo": 2, "C to 1 Mo; C to 1 Si (×2)": 2, "C to 1 Si": 2}, "bonds_to_the_slab_Å": {"C–Mo": "2.29 to 2.48", "C–Si": "1.91 to 2.00", "H–Mo": "1.98 to 2.00"}, "to_the_nearest_other_copy_Å": "3.26 to 3.36", "mean_bader_charge_e": -0.82, "work_function_eV": 4.23, "largest_move_of_a_slab_atom_Å": 0.15, "structure_Å": "C 0.67 11.28 1.85; C -0.60 11.22 1.08; C -1.44 10.31 1.87; C -0.73 9.85 2.96; C 0.57 10.46 2.95; C 8.70 6.24 2.47; C 8.64 7.55 2.10; C 9.84 7.94 1.38; C 10.89 6.86 1.72; C 9.95 5.65 1.92; C 0.35 4.27 1.07; C 1.18 5.18 1.90; C 0.47 5.58 3.00; C -0.82 4.93 2.98; C -0.90 4.15 1.85; C 3.84 2.94 2.61; C 5.15 3.40 2.09; C 6.13 2.50 2.75; C 5.46 1.59 3.51; C 4.05 1.87 3.44; C 15.66 -0.47 2.76; C 14.76 -1.04 3.61; C 13.54 -0.26 3.58; C 13.67 0.76 2.68; C 15.04 0.72 2.12; C 5.15 9.09 2.43; C 5.14 7.79 2.04; C 3.91 7.46 1.32; C 2.92 8.58 1.70; C 3.91 9.74 1.92"}}, {"copies": 7, "per_nm²": 4.2, "each_further_copy_eV": {"rev-vdW-DF2": 6.03, "r²SCAN+rVV10": 6.76, "optB88-vdW": 5.94, "RPBE": 8.07, "range": "2.13 eV, 32% of their mean size (0.82 eV without RPBE)", "signs": "agree"}, "mean_of_all_copies_eV": {"rev-vdW-DF2": 5.48, "r²SCAN+rVV10": 6.21, "optB88-vdW": 5.41, "RPBE": 7.19}, "in_rev-vdW-DF2": {"copies_by_their_bonds": {"C to 2 Mo; H to 1 Mo": 3, "C to 1 Si": 2, "C to 1 Mo; C to 1 Si (×2)": 2}, "bonds_to_the_slab_Å": {"C–Mo": "2.30 to 2.44", "C–Si": "1.91 to 1.99", "H–Mo": "1.98 to 1.99"}, "to_the_nearest_other_copy_Å": "3.26 to 3.46", "mean_bader_charge_e": -0.78, "work_function_eV": 4.32, "largest_move_of_a_slab_atom_Å": 0.21, "structure_Å": "C 11.12 2.14 2.01; C 10.09 1.70 1.05; C 8.82 1.88 1.80; C 9.09 2.41 3.04; C 10.52 2.55 3.17; C 1.35 -0.85 2.80; C 0.40 -0.89 3.78; C -0.26 0.40 3.85; C 0.29 1.24 2.92; C 1.35 0.50 2.18; C 8.72 6.34 2.48; C 8.70 7.64 2.09; C 9.92 7.97 1.35; C 10.92 6.87 1.71; C 9.95 5.70 1.94; C 5.05 9.29 2.48; C 5.11 7.98 2.12; C 3.90 7.59 1.40; C 2.87 8.68 1.73; C 3.81 9.88 1.93; C 0.07 10.23 2.97; C -1.34 9.98 2.92; C -1.85 10.60 1.81; C -0.77 11.25 1.06; C 0.43 10.99 1.89; C 5.46 3.03 2.14; C 4.52 2.14 2.87; C 3.78 2.90 3.73; C 4.19 4.29 3.63; C 5.18 4.38 2.70; C -0.42 5.32 2.91; C 0.99 5.62 2.91; C 1.56 5.00 1.82; C 0.53 4.30 1.05; C -0.71 4.54 1.82"}}, {"copies": 8, "per_nm²": 4.8, "each_further_copy_eV": {"rev-vdW-DF2": 7.45, "r²SCAN+rVV10": 8.28, "optB88-vdW": 7.43, "RPBE": 9.46, "range": "2.03 eV, 25% of their mean size (0.85 eV without RPBE)", "signs": "agree"}, "mean_of_all_copies_eV": {"rev-vdW-DF2": 5.73, "r²SCAN+rVV10": 6.47, "optB88-vdW": 5.67, "RPBE": 7.47}, "in_rev-vdW-DF2": {"copies_by_their_bonds": {"C to 1 Si": 4, "C to 2 Mo; H to 1 Mo": 2, "C to 1 Mo; C to 1 Si; C to 2 Mo; H to 1 Mo": 2}, "bonds_to_the_slab_Å": {"C–Mo": "2.22 to 2.52", "C–Si": "1.97 to 2.02", "H–Mo": "1.93 to 2.01"}, "to_the_nearest_other_copy_Å": "3.03 to 3.38", "mean_bader_charge_e": -0.65, "work_function_eV": 4.07, "largest_move_of_a_slab_atom_Å": 0.28, "structure_Å": "C -4.00 9.63 1.91; C -5.04 9.06 1.03; C -6.25 9.07 1.89; C -5.93 9.57 3.13; C -4.53 9.91 3.14; C 7.22 1.19 2.14; C 5.87 1.19 2.33; C 5.26 0.17 1.48; C 6.32 -0.50 0.78; C 7.61 0.21 1.13; C 4.66 6.28 1.08; C 5.88 6.28 1.91; C 5.73 5.41 2.97; C 4.41 4.85 2.90; C 3.76 5.36 1.81; C 3.64 11.33 4.00; C 3.86 9.92 4.29; C 4.36 9.30 3.18; C 4.54 10.32 2.11; C 4.03 11.59 2.72; C 0.51 9.86 3.47; C -0.91 9.59 3.55; C -1.18 8.44 2.87; C 0.07 7.92 2.27; C 1.10 8.87 2.73; C 9.21 5.43 2.12; C 9.79 6.41 3.08; C 10.03 5.79 4.26; C 9.64 4.39 4.16; C 9.18 4.17 2.90; C 1.12 2.48 3.79; C -0.07 1.65 3.89; C -0.02 0.68 2.94; C 1.23 0.83 2.14; C 1.89 2.01 2.77; C 0.14 3.78 0.72; C 0.08 5.00 1.45; C -1.13 4.96 2.27; C -1.82 3.82 2.02; C -1.13 3.02 1.00"}}, {"copies": 10, "per_nm²": 6.0, "each_further_copy_eV": {"rev-vdW-DF2": 7.63, "r²SCAN+rVV10": 8.27, "optB88-vdW": 7.45, "RPBE": 9.95, "range": "2.50 eV, 30% of their mean size (0.82 eV without RPBE)", "signs": "agree"}, "mean_of_all_copies_eV": {"rev-vdW-DF2": 6.11, "r²SCAN+rVV10": 6.83, "optB88-vdW": 6.02, "RPBE": 7.97}, "in_rev-vdW-DF2": {"copies_by_their_bonds": {"C to 2 Mo; H to 1 Mo": 5, "C to 1 Si": 5}, "bonds_to_the_slab_Å": {"C–Mo": "2.31 to 2.37", "C–Si": "1.96", "H–Mo": "1.93 to 1.94"}, "to_the_nearest_other_copy_Å": "2.94 to 3.03", "mean_bader_charge_e": -0.54, "work_function_eV": 4.2, "largest_move_of_a_slab_atom_Å": 0.24, "structure_Å": "C 11.36 2.16 1.81; C 10.21 1.78 0.99; C 9.07 1.93 1.93; C 9.54 2.30 3.16; C 10.97 2.44 3.09; C 6.52 3.47 2.99; C 5.41 2.91 2.18; C 4.20 3.32 2.94; C 4.57 3.97 4.08; C 6.01 4.06 4.10; C 0.57 8.78 4.14; C -0.87 8.76 4.10; C -1.27 8.15 2.95; C -0.08 7.69 2.19; C 1.05 8.18 3.01; C 5.91 6.92 1.81; C 4.76 6.55 0.99; C 3.62 6.69 1.93; C 4.09 7.06 3.16; C 5.52 7.20 3.09; C 1.63 4.52 1.83; C 0.47 4.16 1.00; C -0.67 4.32 1.93; C -0.20 4.69 3.16; C 1.23 4.80 3.10; C 0.46 11.67 1.83; C -0.70 11.32 1.00; C -1.84 11.47 1.93; C -1.37 11.83 3.16; C 0.06 11.95 3.10; C 5.34 10.66 2.97; C 4.23 10.08 2.18; C 3.03 10.48 2.94; C 3.40 11.14 4.08; C 4.84 11.25 4.09; C 2.23 1.02 3.01; C 1.09 0.55 2.20; C -0.08 1.03 2.97; C 0.33 1.62 4.12; C 1.77 1.62 4.15; C 10.80 5.85 2.99; C 10.32 6.45 4.12; C 8.88 6.40 4.09; C 8.49 5.77 2.95; C 9.68 5.32 2.19; C -3.86 9.32 1.82; C -5.01 8.95 1.00; C -6.15 9.10 1.93; C -5.68 9.48 3.16; C -4.25 9.60 3.10"}}], "denser_layers": "With 11 copies PET-MAD's relaxations left no such layer: two copies came within bonding distance (27 starts); a copy rose out of contact with the slab (5 starts). DFT didn't try that count. So the last row is where the search ended, and a real layer may saturate before or after it.", "whether_the_methods_agree_on_further_copies": {"margin_eV": 0.05, "on_each_member's_sign": {"agree": 9, "disagree": 0}, "on_each_pair's_order": {"agree": 31, "disagree": 0, "too_close_to_tell": 5}}, "run_times": ["a search for a fragment's layers with the learned potential PET-MAD (240 atoms): 6,632 s on 16 vCPUs (Intel Xeon).", "anneals by molecular dynamics, and relaxations with a learned potential, and not DFT, 9 runs (100 to 190 atoms): 90 to 152 s each on one shared H100.", "relaxations with a learned potential, and not DFT, 9 runs (100 to 190 atoms): 2 to 4 s each on one shared H100.", "rev-vdW-DF2 relaxation of a slab in our DFT code, 38 runs (90 to 190 atoms): 49 to 3,395 s each on 16 vCPUs (AMD EPYC, Intel Xeon).", "rev-vdW-DF2 single point on a slab in our DFT code, with a search for lower electronic states, 11 runs (90 to 190 atoms): 79 to 1,785 s each on 16 vCPUs (AMD EPYC, Intel Xeon).", "r²SCAN+rVV10 single point on a slab in our DFT code, with a search for lower electronic states, 10 runs (90 to 190 atoms): 182 to 1,022 s each on 16 vCPUs (AMD EPYC, Intel Xeon).", "optB88-vdW single point on a slab in our DFT code, with a search for lower electronic states, 10 runs (90 to 190 atoms): 64 to 370 s each on 16 vCPUs (AMD EPYC, Intel Xeon).", "RPBE single point on a slab in our DFT code, with a search for lower electronic states, 10 runs (90 to 190 atoms): 71 to 270 s each on 16 vCPUs (AMD EPYC, Intel Xeon)."]}